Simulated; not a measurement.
{"material": "amorphous SiO₂/largely crystalline HfO₂ with an oxide layer of 75% W and 25% Y", "family": "dipole layers between amorphous silica and largely crystalline hafnia", "design": {"dopant": "Y", "codopant": "W", "share": 75}, "added_cations_1e14_per_cm2": {"W": 5.44, "Y": 1.81}, "method": "Learned potentials made this structure. NEP89 quenched the two films, and PET-MAD relaxed them, and then, with every mass set to 25 u, melted the middle of the stack at 5000 K, held it at 3200 K for 4.5 ps, cooled it to 1400 K in 9 ps and then to 100 K, and relaxed it. r²SCAN at 500 eV (PAW, Γ point, dipole correction) then relaxed it for up to 12 steps, towards 0.12 eV/Å. Atoms tagged 0 stayed where the potentials put them, and those tagged 2 moved as one body. The undoped stacks' and crystalline oxides' values were calculated beforehand in the DFT code, with the same PAW files. A threshold shift is the vacuum step of a blank, which is the same stack with a layer of HfO₂, less this stack's.", "check_against_measurements": "This method missed its check: for six elements, differences between mean shifts were 0.32 V off, where 0.25 was allowed and predicting no change gives 0.44. That supports a large change's direction, and not its size. The other quantities are unchecked. No measured shift was compared for W. Measured with Y alone, in other stacks: −0.14 V for 0.1 nm of its oxide, and −0.22 V for 0.7 nm (Zheng et al., IEEE Transactions on Electron Devices, 2022).", "limits": "There is no silicon channel, gate metal or fixed charge, and the layer was put at the interface by hand. The potentials have no explicit long-range electrostatics. PET-MAD's energies favour large dipoles more than r²SCAN's do, so it probably exaggerates differences between layers. The slab's free faces can set its gap. The melt's height is fixed by an assumed volume for each oxide, which the added thickness mostly repeats.", "note": "This is one small glass. Its step scatters from glass to glass by 0.6 to 1.2 V, depending on the layer, so only the mean of many is a prediction. A state's shares are as the DFT code divides it among the atoms, and another division would give other shares.", "zero_of_the_shifts": "The blank only adds HfO₂ to HfO₂, which should shift nothing, yet its vacuum step lies 0.26 ± 0.05 V from that of the stack with no layer, for an unknown cause. So the zero of these shifts is unsure by about that much, and those from the blank were mostly more negative than the measured ones. This layer's mean shift is negative from the blank and positive from the stack with no layer, so the calculation doesn't show which way it moves a threshold.", "threshold_shift_of_all_cells_V": {"mean": -0.235, "standard_error": 0.076, "cells": 127, "mean_from_the_stack_with_no_layer": 0.027}, "r2SCAN": {"vacuum_step_hafnia_less_silica_eV": -1.385, "slab_gap_eV": 2.729, "highest_filled_state_shares": {"O": 0.91, "Si": 0.0, "Hf": 0.03, "Y": 0.02, "W": 0.03}, "lowest_empty_state_shares": {"O": 0.4, "Si": 0.0, "Hf": 0.06, "Y": 0.0, "W": 0.54}, "threshold_shift_V": -0.511, "largest_force_left_eV_per_angstrom": 0.246, "dopants": {"W": {"effective_coordination_number": 4.38, "oxygen_bond_angstrom": 1.831, "share_of_its_oxygens_on_Si": 0.11, "share_of_its_oxygens_on_Hf": 0.67}, "Y": {"effective_coordination_number": 5.66, "oxygen_bond_angstrom": 2.282, "share_of_its_oxygens_on_Si": 0.33, "share_of_its_oxygens_on_Hf": 0.33}}, "Si_O_Si_bridges": 44, "oxygens_on_one_Si": 8, "O_O_bonds": 0}, "structure_from_the_learned_potentials": {"cell_angstrom": [10.5, 10.5, 31.0], "elements": "O O O O Si Si O Si Si Si Si O O Si O O O O Si O O O Si O O O Si Si O Si Si Si Si O O O O Si O O O Si O Si O O O O Si O O O O O O Si Si O Si O O O O O Si O O O O Si O O Hf O O O O O O O O O O O O O O Hf O Hf O Hf O O Hf O O O O O Hf Hf O Hf O O O O O Hf O Hf Hf Hf O Hf O Hf O Hf O O O O O O Hf Hf Hf O Hf O O O Hf Hf Hf O O O O Hf Hf O O Y W W O O O O W O O O O O O O O O O O O W Y W O W O O O", "tags": "11100110101111110100100100100100010101110111101110000011010011101010010111211112112221122211221212112121222222211222121212121112221211212112111211111111111111111111111111111", "positions_angstrom": [[1.594, 3.473, 10.943], [2.832, 7.19, 13.773], [2.757, 5.022, 12.839], [1.158, 9.436, 7.54], [10.282, 9.322, 8.346], [6.591, 6.628, 12.595], [4.312, 9.126, 12.914], [3.871, 9.848, 6.854], [2.34, 3.481, 12.371], [7.702, 5.45, 6.806], [3.903, 0.184, 9.769], [3.213, 7.67, 10.07], [1.195, 6.063, 11.137], [7.941, 9.104, 13.201], [6.972, 10.099, 12.376], [1.249, 2.976, 13.438], [6.388, 6.367, 6.606], [1.769, 8.254, 12.051], [8.786, 3.986, 9.199], [4.925, 8.612, 6.684], [10.226, 4.616, 9.489], [4.45, 1.598, 9.176], [5.206, 7.167, 7.367], [9.081, 3.438, 12.965], [5.641, 7.363, 8.932], [8.546, 9.056, 5.766], [2.801, 8.778, 13.325], [4.771, 2.083, 7.662], [7.656, 3.997, 6.071], [1.179, 4.798, 10.117], [1.164, 9.407, 5.928], [3.706, 4.853, 8.262], [9.131, 0.048, 6.169], [4.57, 5.2, 9.632], [3.899, 6.18, 7.327], [8.097, 3.453, 10.532], [9.299, 10.493, 7.799], [7.74, 3.703, 12.091], [7.114, 6.419, 19.133], [6.908, 9.129, 17.292], [9.624, 7.906, 7.886], [1.98, 8.75, 10.467], [5.096, 10.348, 10.79], [10.232, 3.038, 14.041], [5.034, 0.96, 13.434], [0.422, 7.996, 5.52], [2.567, 10.279, 10.64], [5.354, 6.867, 11.534], [4.653, 6.793, 10.09], [3.931, 3.467, 7.431], [6.352, 2.299, 7.53], [4.395, 0.877, 6.619], [0.125, 0.099, 5.463], [2.744, 9.601, 5.669], [7.793, 7.689, 12.435], [5.047, 2.561, 13.186], [9.46, 7.758, 6.25], [9.458, 9.499, 13.458], [7.792, 2.586, 6.877], [8.871, 6.288, 6.03], [6.469, 2.777, 12.42], [10.238, 4.139, 15.284], [0.478, 6.113, 13.616], [8.246, 1.367, 5.887], [5.365, 10.274, 12.39], [8.867, 2.793, 8.088], [3.724, 2.699, 12.206], [2.251, 5.004, 8.961], [7.91, 5.144, 8.411], [1.76, 6.389, 12.658], [3.472, 9.816, 8.442], [0.477, 8.968, 9.824], [5.483, 2.042, 19.419], [0.876, 7.94, 18.442], [1.378, 9.386, 25.535], [4.597, 7.975, 16.036], [1.393, 0.745, 16.292], [0.246, 5.72, 21.347], [3.225, 9.506, 21.896], [6.621, 5.888, 25.537], [5.53, 8.664, 21.34], [0.119, 2.1, 21.121], [1.693, 7.636, 23.718], [9.436, 9.391, 25.485], [9.433, 5.895, 25.492], [1.467, 3.086, 17.578], [5.439, 2.527, 21.478], [5.474, 0.638, 25.106], [4.223, 4.145, 23.525], [8.065, 5.891, 24.015], [8.235, 9.224, 21.927], [0.321, 6.283, 19.265], [4.223, 0.638, 23.52], [6.949, 4.14, 23.722], [10.05, 3.641, 17.395], [6.948, 0.639, 23.721], [2.166, 5.597, 18.917], [4.179, 5.898, 25.483], [9.272, 7.533, 20.219], [3.962, 7.602, 19.47], [5.477, 4.14, 25.109], [5.155, 0.186, 21.642], [6.947, 7.64, 23.724], [4.514, 4.29, 21.452], [1.696, 0.638, 23.718], [9.475, 0.64, 23.531], [9.435, 2.389, 25.486], [6.622, 9.39, 25.537], [1.694, 4.142, 23.712], [2.811, 9.387, 24.001], [4.18, 9.391, 25.474], [1.818, 0.887, 21.141], [7.23, 7.293, 20.985], [0.231, 0.638, 25.112], [9.474, 4.142, 23.532], [5.473, 7.639, 25.11], [8.288, 2.47, 21.912], [0.231, 4.139, 25.113], [8.081, 5.773, 21.916], [0.228, 7.637, 25.116], [8.038, 4.254, 17.036], [1.377, 5.884, 25.536], [8.942, 10.387, 19.295], [1.378, 2.392, 25.529], [6.836, 6.49, 16.608], [2.81, 5.605, 16.36], [0.108, 10.237, 14.922], [2.814, 5.89, 24.004], [8.063, 9.39, 24.014], [4.18, 2.39, 25.474], [9.678, 3.99, 21.364], [6.622, 2.389, 25.533], [1.864, 7.739, 20.958], [9.761, 4.313, 19.323], [8.065, 2.389, 24.012], [10.478, 7.982, 21.687], [2.812, 2.391, 23.999], [6.774, 0.658, 20.544], [1.95, 9.828, 14.127], [9.476, 7.636, 23.531], [3.124, 5.881, 21.906], [3.091, 4.232, 17.859], [8.92, 0.618, 21.292], [4.223, 7.638, 23.522], [5.966, 6.724, 14.083], [4.217, 5.558, 14.743], [8.26, 0.295, 17.719], [6.366, 8.059, 15.965], [4.848, 3.554, 14.407], [5.413, 6.16, 21.231], [3.284, 9.834, 17.576], [2.77, 2.414, 21.951], [3.753, 7.591, 21.205], [9.193, 9.952, 16.385], [4.024, 0.738, 20.124], [10.356, 5.736, 17.206], [4.064, 3.709, 19.61], [5.13, 4.748, 17.317], [7.11, 9.079, 14.627], [1.516, 0.804, 19.156], [6.671, 1.163, 17.879], [8.821, 6.91, 15.114], [6.715, 3.726, 19.298], [0.772, 7.871, 15.706], [0.29, 9.981, 21.49], [2.499, 0.891, 17.66], [2.687, 7.604, 17.522], [10.394, 6.356, 15.404], [7.264, 5.216, 12.281], [6.778, 5.007, 18.026], [9.952, 1.558, 14.575], [3.909, 2.084, 17.651], [9.207, 1.816, 17.49]]}, "structure_after_r2SCAN": {"cell_angstrom": [10.5, 10.5, 31.0], "elements": "O O O O Si Si O Si Si Si Si O O Si O O O O Si O O O Si O O O Si Si O Si Si Si Si O O O O Si O O O Si O Si O O O O Si O O O O O O Si Si O Si O O O O O Si O O O O Si O O Hf O O O O O O O O O O O O O O Hf O Hf O Hf O O Hf O O O O O Hf Hf O Hf O O O O O Hf O Hf Hf Hf O Hf O Hf O Hf O O O O O O Hf Hf Hf O Hf O O O Hf Hf Hf O O O O Hf Hf O O Y W W O O O O W O O O O O O O O O O O O W Y W O W O O O", "tags": "11100110101111110100100100100100010101110111101110000011010011101010010111211112112221122211221212112121222222211222121212121112221211212112111211111111111111111111111111111", "positions_angstrom": [[1.603, 3.284, 10.872], [2.599, 6.828, 13.613], [2.579, 4.446, 13.072], [1.158, 9.436, 7.54], [10.282, 9.322, 8.346], [6.384, 6.271, 12.651], [4.088, 8.876, 12.967], [3.871, 9.848, 6.854], [2.147, 2.999, 12.367], [7.702, 5.45, 6.806], [3.878, 0.19, 9.769], [3.18, 7.722, 10.113], [1.3, 5.842, 11.278], [7.734, 8.656, 13.316], [6.786, 9.601, 12.417], [0.922, 2.475, 13.266], [6.388, 6.367, 6.606], [1.586, 8.473, 12.016], [8.786, 3.986, 9.199], [4.925, 8.612, 6.684], [10.236, 4.58, 9.538], [4.45, 1.598, 9.176], [5.206, 7.167, 7.367], [8.768, 2.928, 13.003], [5.641, 7.363, 8.932], [8.546, 9.056, 5.766], [2.557, 8.48, 13.32], [4.771, 2.083, 7.662], [7.656, 3.997, 6.071], [1.218, 4.675, 10.13], [1.164, 9.407, 5.928], [3.706, 4.853, 8.262], [9.131, 0.048, 6.169], [4.558, 5.21, 9.619], [3.899, 6.18, 7.327], [8.075, 3.419, 10.514], [9.299, 10.493, 7.799], [7.531, 3.363, 12.038], [6.478, 5.865, 19.182], [6.548, 8.584, 17.308], [9.624, 7.906, 7.886], [1.933, 8.847, 10.496], [4.985, 10.224, 10.844], [9.968, 2.523, 14.026], [5.028, 0.631, 13.515], [0.422, 7.996, 5.52], [2.481, 10.405, 10.552], [5.281, 6.744, 11.543], [4.602, 6.814, 10.085], [3.931, 3.467, 7.431], [6.352, 2.299, 7.53], [4.395, 0.877, 6.619], [0.125, 0.099, 5.463], [2.744, 9.601, 5.669], [7.674, 7.224, 12.58], [4.948, 2.188, 13.114], [9.46, 7.758, 6.25], [9.243, 9.06, 13.594], [7.792, 2.586, 6.877], [8.871, 6.288, 6.03], [6.245, 2.389, 12.134], [9.96, 3.593, 15.301], [0.26, 5.532, 13.675], [8.246, 1.367, 5.887], [5.21, 9.943, 12.434], [8.867, 2.793, 8.088], [3.524, 2.201, 12.257], [2.251, 5.004, 8.961], [7.91, 5.144, 8.411], [1.613, 5.768, 12.856], [3.472, 9.816, 8.442], [0.434, 9.004, 9.817], [5.004, 1.429, 19.417], [0.406, 7.327, 18.494], [0.686, 8.681, 25.586], [4.248, 7.341, 16.081], [1.086, 0.147, 16.564], [-0.396, 5.016, 21.489], [2.574, 8.799, 21.918], [5.929, 5.182, 25.589], [4.878, 8.033, 21.405], [-0.67, 1.444, 21.125], [1.001, 6.93, 23.77], [8.744, 8.685, 25.537], [8.74, 5.19, 25.544], [0.969, 2.537, 17.743], [4.775, 1.828, 21.505], [4.781, -0.067, 25.158], [3.531, 3.44, 23.576], [7.373, 5.186, 24.067], [7.52, 8.508, 21.978], [-0.112, 5.693, 19.363], [3.531, -0.067, 23.571], [6.256, 3.435, 23.774], [9.593, 3.064, 17.443], [6.255, -0.066, 23.773], [1.715, 5.009, 18.911], [3.487, 5.193, 25.534], [8.709, 6.848, 20.294], [3.356, 6.946, 19.558], [4.785, 3.434, 25.161], [4.408, -0.414, 21.618], [6.255, 6.934, 23.776], [3.922, 3.65, 21.506], [1.004, -0.067, 23.769], [8.783, -0.066, 23.583], [8.743, 1.684, 25.538], [5.93, 8.684, 25.589], [1.001, 3.436, 23.764], [2.119, 8.682, 24.053], [3.488, 8.685, 25.526], [0.909, 0.268, 21.241], [6.599, 6.68, 21.052], [-0.462, -0.068, 25.164], [8.782, 3.436, 23.584], [4.78, 6.934, 25.162], [7.569, 1.8, 21.991], [-0.461, 3.433, 25.165], [7.415, 5.057, 21.927], [-0.464, 6.931, 25.168], [7.585, 3.711, 17.079], [0.685, 5.179, 25.588], [8.408, 9.795, 19.366], [0.686, 1.686, 25.58], [6.5, 5.945, 16.619], [2.352, 4.951, 16.305], [-0.122, 9.722, 15.078], [2.121, 5.184, 24.056], [7.371, 8.684, 24.065], [3.488, 1.685, 25.525], [8.89, 3.453, 21.382], [5.929, 1.684, 25.585], [1.193, 7.011, 20.988], [9.222, 3.754, 19.355], [7.373, 1.684, 24.064], [9.855, 7.278, 21.795], [2.12, 1.686, 24.051], [6.152, -0.026, 20.609], [1.767, 9.288, 14.438], [8.783, 6.931, 23.583], [2.497, 5.177, 21.941], [2.603, 3.617, 17.867], [8.147, -0.054, 21.36], [3.53, 6.932, 23.573], [5.67, 6.354, 14.111], [4.028, 5.058, 14.913], [7.837, -0.292, 17.75], [6.018, 7.508, 15.963], [4.853, 3.22, 14.312], [4.801, 5.531, 21.333], [2.937, 9.097, 17.706], [2.112, 1.634, 21.992], [3.132, 6.924, 21.273], [8.903, 9.401, 16.484], [3.546, 0.066, 19.926], [9.941, 5.164, 17.261], [3.595, 3.149, 19.627], [4.677, 4.205, 17.27], [6.851, 8.601, 14.707], [1.005, 0.081, 19.282], [6.239, 0.578, 17.933], [8.529, 6.315, 15.104], [6.224, 3.157, 19.32], [0.481, 7.248, 15.791], [-0.436, 9.275, 21.62], [2.196, 0.159, 17.926], [2.185, 6.961, 17.515], [10.082, 5.741, 15.462], [6.952, 4.806, 12.405], [6.297, 4.443, 18.05], [9.802, 1.064, 14.658], [3.483, 1.484, 17.708], [8.743, 1.261, 17.548]]}, "run_times": ["melt and quench of 2 cells with the learned potential PET-MAD, 64 runs (173 atoms): 2,105 to 6,368 s each on 4 vCPUs (AMD EPYC, Intel Xeon).", "r²SCAN relaxation, 128 runs (173 atoms): 142 to 796 s each on 16 vCPUs (AMD EPYC, Intel Xeon).", "HSE06 single point, 4 runs (173 atoms): 520 to 941 s each on 16 vCPUs (AMD EPYC, Intel Xeon)."]}